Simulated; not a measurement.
{"material": "amorphous SiO₂/largely crystalline HfO₂ with an oxide layer of 75% Ge and 25% Ca", "family": "dipole layers between amorphous silica and largely crystalline hafnia", "design": {"dopant": "Ge", "codopant": "Ca", "share": 25}, "added_cations_1e14_per_cm2": {"Ca": 1.81, "Ge": 5.44}, "method": "Learned potentials made this structure. NEP89 quenched the two films, and PET-MAD relaxed them, and then, with every mass set to 25 u, melted the middle of the stack at 5000 K, held it at 3200 K for 4.5 ps, cooled it to 1400 K in 9 ps and then to 100 K, and relaxed it. r²SCAN at 500 eV (PAW, Γ point, dipole correction) then relaxed it for up to 12 steps, towards 0.12 eV/Å. Atoms tagged 0 stayed where the potentials put them, and those tagged 2 moved as one body. The undoped stacks' and crystalline oxides' values were calculated beforehand in the DFT code, with the same PAW files. A threshold shift is the vacuum step of a blank, which is the same stack with a layer of HfO₂, less this stack's.", "check_against_measurements": "This method missed its check: for six elements, differences between mean shifts were 0.32 V off, where 0.25 was allowed and predicting no change gives 0.44. That supports a large change's direction, and not its size. The other quantities are unchecked. No measured shift was compared for Ca. No measured shift was compared for Ge.", "limits": "There is no silicon channel, gate metal or fixed charge, and the layer was put at the interface by hand. The potentials have no explicit long-range electrostatics. PET-MAD's energies favour large dipoles more than r²SCAN's do, so it probably exaggerates differences between layers. The slab's free faces can set its gap. The melt's height is fixed by an assumed volume for each oxide, which the added thickness mostly repeats.", "note": "This is one small glass. Its step scatters from glass to glass by 0.6 to 1.2 V, depending on the layer, so only the mean of many is a prediction. A state's shares are as the DFT code divides it among the atoms, and another division would give other shares.", "zero_of_the_shifts": "The blank only adds HfO₂ to HfO₂, which should shift nothing, yet its vacuum step lies 0.26 ± 0.05 V from that of the stack with no layer, for an unknown cause. So the zero of these shifts is unsure by about that much, and those from the blank were mostly more negative than the measured ones. This layer's mean shift is negative from the blank and positive from the stack with no layer, so the calculation doesn't show which way it moves a threshold.", "threshold_shift_of_all_cells_V": {"mean": -0.26, "standard_error": 0.087, "cells": 128, "mean_from_the_stack_with_no_layer": 0.005}, "r2SCAN": {"vacuum_step_hafnia_less_silica_eV": -1.493, "slab_gap_eV": 4.117, "highest_filled_state_shares": {"Si": 0.04, "O": 0.94, "Hf": 0.0, "Ca": 0.02, "Ge": 0.0}, "lowest_empty_state_shares": {"Si": 0.0, "O": 0.41, "Hf": 0.59, "Ca": 0.0, "Ge": 0.0}, "threshold_shift_V": 0.097, "largest_force_left_eV_per_angstrom": 0.098, "dopants": {"Ca": {"effective_coordination_number": 3.6, "oxygen_bond_angstrom": 2.287, "share_of_its_oxygens_on_Si": 0.29, "share_of_its_oxygens_on_Hf": 0.43}, "Ge": {"effective_coordination_number": 3.93, "oxygen_bond_angstrom": 1.752, "share_of_its_oxygens_on_Si": 0.32, "share_of_its_oxygens_on_Hf": 0.55}}, "Si_O_Si_bridges": 44, "oxygens_on_one_Si": 8, "O_O_bonds": 0}, "structure_from_the_learned_potentials": {"cell_angstrom": [10.5, 10.5, 29.0], "elements": "Si O O Si O O O O O O O O O O Si O O O O Si O Si O Si O O O Si O O Si O Si Si O O O O O Si O O Si Si Si Si Si O O O O O O Si Si O O O Si Si Si Si O O O O O O Si Si O O O O Hf O O Hf Hf O O Hf O O O O O Hf Hf O O Hf Hf O O Hf O O O O O Hf O O O Hf Hf Hf O O Hf O O O Hf O O O O O O O O Hf O Hf Hf Hf Hf O O O O O O O O Hf Hf Hf Hf O O O O O Ca O O O O O O Ca Ge Ge Ge Ge Ge Ge O O O O O O", "tags": "1001111100110100100000001010110110011001000101000001100100111100111110012212212222211111122211212111212122211212122211221122112121112212122211111111111111111111111111", "positions_angstrom": [[5.615, 5.645, 9.873], [6.033, 1.217, 6.306], [3.886, 8.082, 8.621], [3.853, 4.539, 12.152], [1.083, 1.345, 11.951], [0.567, 6.678, 11.866], [9.991, 0.456, 9.959], [6.836, 4.728, 10.401], [4.447, 2.524, 8.032], [1.002, 2.716, 5.269], [2.656, 3.435, 11.979], [7.885, 2.522, 11.438], [8.086, 0.843, 7.991], [1.589, 7.942, 9.823], [3.244, 1.565, 8.562], [6.092, 9.52, 7.838], [5.06, 6.92, 13.56], [9.304, 9.105, 8.04], [6.905, 5.936, 6.034], [1.547, 9.244, 5.872], [5.449, 5.414, 8.284], [9.769, 4.477, 8.501], [0.288, 3.91, 7.401], [2.596, 6.413, 5.995], [6.455, 0.712, 12.356], [10.462, 9.365, 5.593], [7.798, 9.602, 10.096], [6.982, 0.121, 7.008], [3.045, 5.61, 13.114], [4.268, 5.299, 10.713], [2.14, 1.703, 5.883], [8.959, 7.103, 10.33], [3.408, 7.134, 13.475], [4.805, 9.402, 8.809], [7.857, 9.764, 5.939], [8.893, 3.439, 9.349], [2.799, 8.033, 12.241], [8.753, 5.523, 7.811], [1.642, 5.239, 5.397], [2.554, 1.906, 11.548], [5.622, 3.816, 6.133], [9.032, 7.354, 5.976], [8.516, 5.862, 6.247], [7.835, 1.48, 12.636], [4.952, 2.414, 6.481], [10.423, 0.287, 11.536], [9.152, 8.893, 6.405], [4.192, 6.049, 5.976], [2.104, 0.169, 5.331], [2.278, 7.878, 5.29], [9.487, 4.816, 5.386], [2.631, 1.924, 9.954], [0.509, 9.304, 11.784], [5.515, 5.344, 6.648], [2.284, 7.912, 8.373], [5.124, 9.792, 10.416], [2.138, 6.531, 7.55], [2.01, 1.713, 7.52], [8.83, 10.292, 9.04], [1.408, 8.013, 11.43], [9.988, 5.995, 10.888], [8.148, 3.888, 10.722], [3.814, 0.082, 8.399], [1.738, 9.137, 7.476], [0.163, 5.303, 9.594], [9.14, 0.515, 12.51], [6.109, 7.209, 10.08], [3.77, 0.959, 12.05], [5.065, 0.012, 11.892], [0.465, 4.179, 5.811], [3.65, 2.209, 5.534], [4.939, 9.432, 13.101], [7.324, 10.008, 23.665], [2.077, 2.997, 23.682], [7.387, 8.232, 19.649], [2.077, 10.002, 23.67], [4.52, 6.494, 23.731], [2.481, 8.278, 19.535], [5.949, 2.998, 22.191], [9.764, 3.001, 23.728], [7.324, 3.005, 23.658], [0.704, 10.003, 22.198], [9.766, 6.504, 23.722], [8.872, 7.082, 16.817], [5.899, 6.294, 16.278], [0.97, 8.087, 18.248], [3.585, 2.66, 16.59], [5.078, 3.038, 17.931], [7.641, 4.722, 19.629], [2.076, 6.504, 23.681], [4.52, 2.992, 23.726], [0.706, 3.004, 22.207], [2.333, 4.739, 19.586], [8.675, 2.954, 19.845], [10.089, 4.752, 21.913], [6.005, 9.983, 16.806], [2.113, 8.25, 21.719], [1.485, 4.309, 15.2], [4.296, 9.92, 15.918], [1.094, 1.376, 18.108], [7.361, 8.252, 21.714], [9.939, 6.746, 18.521], [10.087, 8.254, 21.907], [0.904, 6.25, 20.01], [2.116, 4.755, 21.726], [8.619, 8.253, 23.296], [3.368, 1.245, 23.304], [7.392, 1.315, 19.608], [1.251, 4.208, 17.899], [7.362, 4.76, 21.71], [2.378, 1.256, 19.646], [4.52, 9.995, 23.729], [6.102, 6.606, 19.975], [9.766, 10.003, 23.722], [8.616, 1.252, 23.293], [7.36, 1.253, 21.707], [6.145, 4.742, 18.286], [3.49, 6.486, 19.694], [10.088, 1.256, 21.909], [4.833, 1.246, 21.907], [0.915, 10.035, 20.008], [7.525, 0.391, 15.896], [4.838, 4.749, 21.916], [3.368, 8.244, 23.304], [6.178, 2.934, 20.004], [4.989, 6.514, 18.136], [8.616, 4.752, 23.296], [0.125, 10.023, 18.102], [5.95, 9.998, 22.196], [3.523, 2.936, 19.396], [7.995, 5.649, 14.6], [7.973, 2.388, 13.999], [2.112, 1.257, 21.719], [4.836, 8.246, 21.913], [0.959, 3.039, 20.118], [7.326, 6.504, 23.675], [9.043, 0.93, 18.42], [0.707, 6.503, 22.204], [5.955, 6.499, 22.201], [3.372, 4.746, 23.309], [10.098, 2.872, 18.38], [5.948, 1.118, 18.067], [6.578, 10.019, 20.136], [1.405, 9.763, 16.438], [9.165, 4.8, 11.668], [3.492, 7.952, 17.604], [5.947, 4.599, 14.603], [9.241, 4.796, 18.301], [2.821, 7.709, 14.868], [5.13, 3.89, 12.79], [6.228, 8.346, 17.955], [3.405, 10.066, 19.411], [8.596, 6.551, 19.97], [9.883, 4.323, 14.558], [2.879, 8.89, 16.199], [7.818, 2.091, 15.779], [7.519, 6.812, 15.798], [7.534, 7.997, 10.709], [6.154, 8.284, 13.558], [2.437, 3.979, 16.549], [6.904, 8.448, 15.144], [9.319, 2.794, 16.355], [6.412, 3.022, 16.234], [3.639, 4.973, 17.591], [7.474, 8.116, 12.45], [9.094, 8.771, 18.783]]}, "structure_after_r2SCAN": {"cell_angstrom": [10.5, 10.5, 29.0], "elements": "Si O O Si O O O O O O O O O O Si O O O O Si O Si O Si O O O Si O O Si O Si Si O O O O O Si O O Si Si Si Si Si O O O O O O Si Si O O O Si Si Si Si O O O O O O Si Si O O O O Hf O O Hf Hf O O Hf O O O O O Hf Hf O O Hf Hf O O Hf O O O O O Hf O O O Hf Hf Hf O O Hf O O O Hf O O O O O O O O Hf O Hf Hf Hf Hf O O O O O O O O Hf Hf Hf Hf O O O O O Ca O O O O O O Ca Ge Ge Ge Ge Ge Ge O O O O O O", "tags": "1001111100110100100000001010110110011001000101000001100100111100111110012212212222211111122211212111212122211212122211221122112121112212122211111111111111111111111111", "positions_angstrom": [[5.602, 5.598, 9.877], [6.033, 1.217, 6.306], [3.886, 8.082, 8.621], [3.806, 4.414, 12.064], [1.025, 1.275, 11.96], [0.537, 6.624, 11.87], [9.974, 0.422, 9.96], [6.808, 4.657, 10.389], [4.447, 2.524, 8.032], [1.002, 2.716, 5.269], [2.586, 3.34, 11.922], [7.883, 2.459, 11.416], [8.086, 0.843, 7.991], [1.574, 7.911, 9.815], [3.244, 1.565, 8.562], [6.092, 9.52, 7.838], [5.01, 6.775, 13.44], [9.304, 9.105, 8.04], [6.905, 5.936, 6.034], [1.547, 9.244, 5.872], [5.449, 5.414, 8.284], [9.769, 4.477, 8.501], [0.288, 3.91, 7.401], [2.596, 6.413, 5.995], [6.386, 0.661, 12.293], [10.462, 9.365, 5.593], [7.782, 9.559, 10.088], [6.982, 0.121, 7.008], [2.995, 5.454, 13.042], [4.235, 5.22, 10.665], [2.14, 1.703, 5.883], [8.937, 7.052, 10.335], [3.363, 6.965, 13.411], [4.805, 9.402, 8.809], [7.857, 9.764, 5.939], [8.888, 3.415, 9.319], [2.777, 7.933, 12.223], [8.753, 5.523, 7.811], [1.642, 5.239, 5.397], [2.502, 1.8, 11.551], [5.622, 3.816, 6.133], [9.032, 7.354, 5.976], [8.516, 5.862, 6.247], [7.78, 1.381, 12.576], [4.952, 2.414, 6.481], [10.385, 0.21, 11.534], [9.152, 8.893, 6.405], [4.192, 6.049, 5.976], [2.104, 0.169, 5.331], [2.278, 7.878, 5.29], [9.487, 4.816, 5.386], [2.613, 1.818, 9.961], [0.482, 9.236, 11.776], [5.515, 5.344, 6.648], [2.284, 7.912, 8.373], [5.092, 9.726, 10.426], [2.138, 6.531, 7.55], [2.01, 1.713, 7.52], [8.809, 10.276, 9.041], [1.381, 7.948, 11.419], [9.959, 5.94, 10.9], [8.13, 3.829, 10.694], [3.814, 0.082, 8.399], [1.738, 9.137, 7.476], [0.158, 5.276, 9.607], [9.082, 0.415, 12.482], [6.088, 7.154, 10.127], [3.686, 0.829, 12.087], [5.004, -0.084, 11.91], [0.465, 4.179, 5.811], [3.65, 2.209, 5.534], [4.951, 9.35, 13.142], [7.178, 9.529, 23.63], [1.931, 2.518, 23.648], [7.228, 7.774, 19.613], [1.931, 9.522, 23.636], [4.374, 6.014, 23.697], [2.312, 7.795, 19.509], [5.803, 2.518, 22.156], [9.618, 2.521, 23.694], [7.178, 2.525, 23.624], [0.558, 9.523, 22.164], [9.62, 6.025, 23.688], [8.697, 6.598, 16.791], [5.721, 5.872, 16.226], [0.804, 7.62, 18.222], [3.481, 2.31, 16.467], [4.939, 2.594, 17.862], [7.489, 4.257, 19.596], [1.93, 6.025, 23.646], [4.374, 2.512, 23.692], [0.56, 2.524, 22.173], [2.196, 4.27, 19.544], [8.52, 2.487, 19.806], [9.943, 4.272, 21.878], [5.943, 9.556, 16.742], [1.967, 7.77, 21.684], [1.364, 4.034, 15.163], [4.185, 9.55, 15.991], [0.942, 0.91, 18.088], [7.215, 7.772, 21.679], [9.777, 6.284, 18.496], [9.941, 7.774, 21.872], [0.758, 5.773, 19.974], [1.97, 4.275, 21.691], [8.473, 7.773, 23.261], [3.222, 0.765, 23.269], [7.237, 0.856, 19.574], [1.112, 3.737, 17.852], [7.216, 4.28, 21.675], [2.221, 0.785, 19.617], [4.374, 9.515, 23.694], [5.947, 6.155, 19.94], [9.62, 9.523, 23.687], [8.47, 0.773, 23.258], [7.214, 0.773, 21.672], [5.976, 4.295, 18.262], [3.346, 6.022, 19.68], [9.942, 0.776, 21.874], [4.687, 0.766, 21.872], [0.743, 9.571, 19.98], [7.388, 0.038, 15.75], [4.692, 4.269, 21.881], [3.222, 7.764, 23.27], [6.03, 2.468, 19.976], [4.841, 6.086, 18.107], [8.47, 4.272, 23.261], [-0.034, 9.561, 18.076], [5.804, 9.518, 22.162], [3.369, 2.452, 19.316], [7.815, 5.301, 14.523], [7.864, 2.217, 13.986], [1.966, 0.777, 21.684], [4.69, 7.766, 21.879], [0.812, 2.575, 20.084], [7.18, 6.024, 23.64], [8.882, 0.468, 18.37], [0.561, 6.023, 22.169], [5.809, 6.019, 22.166], [3.226, 4.266, 23.274], [9.955, 2.407, 18.355], [5.839, 0.69, 18.002], [6.423, 9.558, 20.096], [1.273, 9.334, 16.447], [9.136, 4.735, 11.652], [3.332, 7.504, 17.586], [5.812, 4.181, 14.567], [9.097, 4.332, 18.288], [2.754, 7.429, 14.825], [5.066, 3.702, 12.667], [6.097, 7.909, 17.904], [3.231, 9.588, 19.405], [8.434, 6.088, 19.936], [9.737, 4.032, 14.584], [2.768, 8.51, 16.214], [7.707, 1.731, 15.726], [7.337, 6.414, 15.758], [7.522, 7.955, 10.714], [6.108, 8.118, 13.526], [2.305, 3.607, 16.492], [6.789, 8.093, 15.161], [9.212, 2.392, 16.327], [6.297, 2.635, 16.209], [3.47, 4.566, 17.582], [7.464, 8.069, 12.456], [8.93, 8.306, 18.741]]}, "run_times": ["melt and quench of 2 cells with the learned potential PET-MAD, 64 runs (166 atoms): 2,285 to 4,811 s each on 4 vCPUs (AMD EPYC, Intel Xeon).", "r²SCAN relaxation, 128 runs (166 atoms): 95 to 694 s each on 16 vCPUs (AMD EPYC, Intel Xeon).", "HSE06 single point, 4 runs (166 atoms): 393 to 558 s each on 16 vCPUs (AMD EPYC)."]}